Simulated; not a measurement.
{"formula": "K2MgMo2O8·2H2O", "space_group": "P-1", "property": "phonon spectrum", "method": {"name": "harmonic phonons by finite displacements in r²SCAN", "program": "The DFT code for the forces and phonopy 4.13 for the interpolation, with our own scripts for the force constants and sums", "known_error": "In our tests of r²SCAN on insulators without moments, the highest optical frequency at Γ, without any longitudinal shift, was typically 1.3% from the measured one (91 crystals) and the entropy at 298 K 1.2% (62), with nine in ten within about 6 and 4%, but one soft polar mode was 30% too low."}, "notes": ["The force constants are from frozen waves at 8 distinct wavevectors, on a superlattice that is at least 11 Å across.", "The LO–TO splitting is from Born charges and ε∞ found by perturbation theory with r²SCAN.", "The optical frequencies at Γ are without the shift of the longitudinal modes.", "The sums over the modes are given whether or not the crystal survives to each temperature, and leave out anharmonicity and thermal expansion.", "An instability between the calculated wavevectors could be missed, as could a weak one to a uniform strain.", "The Debye temperature is that of a Debye spectrum with the same mean frequency, and can lie far from the usual one, which rests on the sound waves.", "Wavevectors q are in the reciprocal axes of the conventional cell.", "The remaining notes are on the crystal's structure and ground state.", "In a wide-gap oxide of Ti, V, Nb, Ta, Mo or W, the gap in r²SCAN is typically 0 to 15% below the measured edge of absorption, by our tests."], "caution": "Some of these results are doubtful; see the notes after them.", "structure": {"cell": {"a": 5.862, "b": 6.486, "c": 7.7, "alpha": 110.9, "beta": 96.28, "gamma": 109.25}, "sites": [["K", "2i", 0.3383, 0.7108, 0.2425], ["Mg", "1a", 0, 0, 0], ["Mo", "2i", 0.3281, 0.6634, 0.7619], ["O", "2i", 0.0515, 0.986, 0.2672], ["O", "2i", 0.1007, 0.7055, 0.8917], ["O", "2i", 0.2378, 0.3507, 0.6255], ["O", "2i", 0.3547, 0.8128, 0.613], ["O", "2i", 0.3783, 0.2318, 0.0722], ["H", "2i", 0.0745, 0.1317, 0.7041], ["H", "2i", 0.123, 0.1314, 0.389]], "relaxed_in": "r²SCAN", "starting_structure": "a calculated one from the Materials Project"}, "values": {"has_imaginary_modes": false, "highest_frequency_cm-1": 3479, "optical_frequencies_at_gamma_cm-1": [58, 64, 75, 108, 116, 123, 124, 130, 140, 146, 154, 155, 165, 184, 187, 190, 207, 218, 232, 240, 277, 290, 309, 321, 326, 329, 332, 342, 345, 365, 365, 381, 388, 451, 628, 637, 699, 732, 746, 796, 809, 820, 822, 841, 881, 884, 938, 939, 1666, 1722, 3357, 3371, 3414, 3425], "highest_longitudinal_frequency_at_gamma_cm-1": 3479, "frequencies_at_zone_boundary_cm-1": {"q = (0, 0, 1/2)": [34, 39, 59, 66, 88, 97, 105, 112, 125, 130, 136, 141, 142, 148, 157, 177, 178, 197, 197, 210, 213, 213, 241, 285, 290, 298, 317, 321, 335, 340, 345, 354, 360, 363, 385, 399, 445, 627, 642, 708, 723, 753, 793, 806, 822, 844, 863, 889, 899, 942, 944, 1672, 1722, 3358, 3397, 3417, 3430], "q = (0, 1/2, 1/2)": [46, 61, 63, 78, 84, 90, 106, 107, 116, 120, 136, 138, 143, 145, 151, 160, 177, 181, 205, 211, 215, 236, 242, 280, 292, 312, 317, 322, 328, 332, 336, 351, 369, 372, 392, 393, 439, 632, 646, 699, 744, 758, 784, 805, 828, 840, 849, 878, 908, 936, 964, 1666, 1721, 3358, 3368, 3420, 3455], "q = (0, 1/2, 0)": [52, 59, 65, 70, 91, 92, 100, 110, 118, 121, 133, 141, 141, 151, 155, 169, 170, 180, 195, 209, 209, 228, 234, 286, 293, 317, 321, 322, 326, 330, 343, 351, 356, 373, 378, 401, 454, 638, 639, 708, 719, 753, 786, 802, 829, 845, 877, 882, 905, 938, 949, 1666, 1722, 3362, 3372, 3436, 3443], "q = (1/2, 1/2, 0)": [54, 61, 68, 70, 76, 94, 94, 112, 119, 131, 137, 144, 150, 159, 167, 177, 190, 192, 205, 209, 210, 232, 243, 267, 290, 300, 319, 324, 335, 335, 346, 353, 355, 357, 375, 387, 453, 629, 643, 702, 745, 753, 776, 827, 830, 860, 861, 900, 901, 937, 942, 1666, 1722, 3359, 3371, 3421, 3431], "q = (1/2, 0, 0)": [58, 62, 78, 79, 84, 100, 110, 119, 126, 126, 134, 141, 144, 147, 156, 177, 178, 187, 195, 211, 223, 233, 236, 279, 287, 300, 311, 322, 337, 337, 346, 354, 354, 373, 382, 383, 452, 634, 645, 708, 719, 745, 783, 827, 828, 860, 869, 887, 903, 935, 944, 1666, 1723, 3358, 3370, 3419, 3439], "q = (1/2, 1/2, 1/2)": [68, 69, 72, 85, 88, 96, 102, 112, 116, 131, 133, 142, 149, 157, 163, 176, 182, 186, 203, 212, 223, 229, 241, 271, 286, 303, 315, 322, 325, 339, 344, 356, 358, 375, 379, 384, 442, 629, 640, 712, 724, 751, 776, 824, 844, 855, 873, 873, 905, 939, 947, 1667, 1722, 3359, 3372, 3420, 3430], "q = (1/2, 0, 1/2)": [73, 78, 78, 79, 97, 107, 108, 114, 119, 129, 132, 136, 145, 154, 168, 172, 177, 180, 207, 215, 220, 223, 242, 273, 287, 296, 313, 321, 323, 341, 346, 355, 359, 371, 383, 390, 446, 640, 644, 703, 724, 740, 781, 822, 837, 855, 871, 884, 891, 938, 948, 1667, 1722, 3358, 3372, 3419, 3432]}, "dispersion_cm-1": {"(ζ, 0, 0)": {"ζ = 0": [0, 0, 0, 58, 64, 75, 108, 116, 124, 124, 135, 142, 146, 155, 158, 165, 184, 188, 190, 207, 218, 232, 241, 278, 301, 321, 326, 329, 331, 341, 345, 345, 365, 372, 382, 388, 451, 633, 637, 699, 742, 746, 797, 809, 821, 841, 880, 884, 903, 939, 941, 1666, 1722, 3357, 3373, 3414, 3442], "ζ = 1/4*": [25, 45, 65, 73, 78, 90, 105, 117, 119, 126, 135, 139, 145, 154, 156, 171, 178, 188, 203, 209, 214, 233, 236, 276, 298, 315, 320, 324, 332, 334, 344, 350, 362, 373, 381, 387, 452, 634, 641, 702, 730, 746, 788, 821, 826, 846, 877, 884, 904, 937, 942, 1666, 1722, 3358, 3371, 3416, 3441], "ζ = 1/2": [58, 62, 78, 79, 84, 100, 110, 119, 126, 126, 134, 141, 144, 147, 156, 177, 178, 187, 195, 211, 223, 233, 236, 279, 287, 300, 311, 322, 337, 337, 346, 354, 354, 373, 382, 383, 452, 634, 645, 708, 719, 745, 783, 827, 828, 860, 869, 887, 903, 935, 944, 1666, 1723, 3358, 3370, 3419, 3439]}, "(0, ζ, 0)": {"ζ = 0": [0, 0, 0, 58, 64, 75, 109, 116, 124, 124, 130, 144, 146, 155, 161, 165, 184, 188, 190, 207, 223, 232, 253, 278, 290, 311, 321, 326, 329, 333, 344, 345, 365, 367, 388, 399, 451, 637, 637, 699, 738, 746, 797, 809, 822, 841, 865, 884, 911, 939, 948, 1666, 1722, 3357, 3379, 3414, 3479], "ζ = 1/4*": [36, 37, 59, 67, 74, 85, 102, 104, 118, 121, 132, 139, 143, 157, 161, 165, 178, 182, 203, 208, 215, 229, 242, 283, 291, 312, 322, 326, 332, 334, 337, 349, 359, 371, 381, 401, 453, 637, 639, 701, 730, 750, 792, 806, 826, 842, 870, 884, 909, 938, 949, 1666, 1722, 3359, 3376, 3421, 3465], "ζ = 1/2": [52, 59, 65, 70, 91, 92, 100, 110, 118, 121, 133, 141, 141, 151, 155, 169, 170, 180, 195, 209, 209, 228, 234, 286, 293, 317, 321, 322, 326, 330, 343, 351, 356, 373, 378, 401, 454, 638, 639, 708, 719, 753, 786, 802, 829, 845, 877, 882, 905, 938, 949, 1666, 1722, 3362, 3372, 3436, 3443]}, "(0, 0, ζ)": {"ζ = 0": [0, 0, 0, 58, 64, 75, 111, 116, 123, 124, 130, 142, 146, 155, 156, 165, 184, 188, 199, 207, 218, 232, 249, 281, 290, 310, 321, 326, 329, 337, 345, 357, 365, 365, 384, 388, 454, 628, 637, 699, 735, 746, 796, 809, 821, 841, 861, 884, 904, 939, 947, 1672, 1722, 3357, 3398, 3414, 3430], "ζ = 1/4*": [23, 27, 51, 65, 67, 85, 107, 117, 123, 126, 133, 142, 144, 149, 159, 169, 183, 192, 198, 207, 215, 228, 244, 280, 290, 308, 314, 325, 334, 335, 348, 355, 363, 365, 384, 392, 450, 627, 640, 703, 730, 750, 795, 808, 822, 843, 862, 886, 902, 940, 946, 1672, 1722, 3357, 3398, 3415, 3430], "ζ = 1/2": [34, 39, 59, 66, 88, 97, 105, 112, 125, 130, 136, 141, 142, 148, 157, 177, 178, 197, 197, 210, 213, 213, 241, 285, 290, 298, 317, 321, 335, 340, 345, 354, 360, 363, 385, 399, 445, 627, 642, 708, 723, 753, 793, 806, 822, 844, 863, 889, 899, 942, 944, 1672, 1722, 3358, 3397, 3417, 3430]}}, "density_of_states": {"bin_width_cm-1": 200, "percent_of_modes": [32, 31, 2, 11, 14, 0, 0, 0, 4, 0, 0, 0, 0, 0, 0, 0, 4, 4]}, "mean_frequency_cm-1": 638, "mean_frequency_by_element_cm-1": {"K": 130, "Mg": 299, "Mo": 292, "O": 423, "H": 1684}, "debye_temperature_of_the_mean_frequency_K": 1223, "widest_gap_cm-1": 1632, "branch_groups": [{"branches": 23, "range_cm-1": [0, 253], "kinetic_energy_percent": {"O": 52, "K": 26, "Mo": 17}}, {"branches": 13, "range_cm-1": [267, 401], "kinetic_energy_percent": {"O": 78, "Mg": 13}}, {"branches": 1, "range_cm-1": [439, 454], "kinetic_energy_percent": {"O": 49, "Mg": 46}}, {"branches": 2, "range_cm-1": [627, 647], "kinetic_energy_percent": {"H": 94}}, {"branches": 1, "range_cm-1": [699, 712], "kinetic_energy_percent": {"H": 90}}, {"branches": 2, "range_cm-1": [718, 764], "kinetic_energy_percent": {"H": 86, "O": 11}}, {"branches": 7, "range_cm-1": [775, 914], "kinetic_energy_percent": {"O": 69, "H": 17, "Mo": 14}}, {"branches": 2, "range_cm-1": [935, 964], "kinetic_energy_percent": {"O": 91}}, {"branches": 1, "range_cm-1": [1665, 1672], "kinetic_energy_percent": {"H": 93}}, {"branches": 1, "range_cm-1": [1721, 1723], "kinetic_energy_percent": {"H": 94}}, {"branches": 2, "range_cm-1": [3355, 3398], "kinetic_energy_percent": {"H": 94}}, {"branches": 2, "range_cm-1": [3414, 3479], "kinetic_energy_percent": {"H": 94}}], "zero_point_energy_meV_per_atom": 118.6, "vibrational_free_energy_meV_per_atom": {"50 K": 118, "100 K": 116, "200 K": 106, "298 K": 89, "600 K": 6, "1000 K": -153}, "vibrational_entropy_J_per_K_mol_atoms": {"50 K": 1.8, "100 K": 5.9, "200 K": 13.4, "298 K": 19.5, "600 K": 32.6, "1000 K": 43.6}, "isochoric_heat_capacity_J_per_K_mol_atoms": {"50 K": 3.6, "100 K": 8.3, "200 K": 13.6, "298 K": 16.5, "600 K": 20.6, "1000 K": 22.4}, "isochoric_specific_heat_at_298_K_J_per_g_K": 0.686, "mean_on_site_force_constant_N_per_m": {"K": 44, "Mg": 147, "Mo": 994, "O": 317, "H": 256}, "rms_displacement_along_one_axis_at_298_K_Å": null, "rms_displacement_along_one_axis_at_0_K_Å": null, "rms_displacement_by_axis_at_298_K_Å": null}, "ground_state": {"method": "r²SCAN", "program": "dft", "energy_above_hull_meV_per_atom": 0, "magnetic_order": "none"}, "notes_on_the_results": {"notes": ["No mode is imaginary at the wavevectors that were calculated. Between them the interpolation dips to 11i cm⁻¹ in a few modes, which is probably its own error. Calculated directly at q = (1/6, −1/6, 0), where it gave 11i, the lowest mode is 22 cm⁻¹.", "The zone's boundary is listed only where a wave doubles the cell. The softest mode there has 42% of its kinetic energy on Mo, 35% on O and 17% on K.", "The displacements are unsettled and may be far off, and the sums at 50 to 200 K are less sure than the rest, since they rest on the longest waves, which the interpolation makes too soft.", "The dispersion's lines are in the reciprocal axes of the conventional cell, and run from Γ up to the wave that doubles the primitive cell. A point with * is interpolated, which is least sure for the lowest branches, and can make a real mode imaginary. At ζ = 0 the longitudinal modes have their shift for that direction. Here the interpolation may well make the lowest modes too soft.", "The remaining notes are on the crystal's structure and ground state.", "Learned potentials relaxed some other structures of this formula and put them higher, and DFT didn't calculate them, so one may still be lower."]}, "run_times": {"this_property": ["r²SCAN single point, 62 runs (19 atoms): from 21 s to 34 s (both of those: 4×4×4 k-mesh) on 4 vCPUs (AMD EPYC), summing to 25 min.", "r²SCAN single point, 247 runs: from 8 s (38 atoms, 32 k-points) to 47 s (114 atoms, 12 k-points) on 16 vCPUs (AMD EPYC), summing to 72 min.", "r²SCAN DFPT permittivity and Born charges with their ground state (19 atoms, 48 k-points, further k-points of its own for the field's response): 12 s on 16 vCPUs (AMD EPYC).", "phonopy, phonon spectrum and thermal properties from given force constants (19 atoms): 11 s on 4 vCPUs (AMD EPYC).", "phonopy, phonon density of states from given force constants (19 atoms): 5 s on 4 vCPUs (AMD EPYC).", "phonopy, phonon dispersion from given force constants (19 atoms): 2 s on 4 vCPUs (AMD EPYC).", "Together these used 21 vCPU-hours."]}}